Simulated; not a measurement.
{"formula": "AlNbO4", "space_group": "C2/m", "property": "electric field gradients and quadrupole couplings", "method": {"name": "r²SCAN", "program": "dft", "known_error": "In our tests on 74 crystals, 83 quadrupole couplings of various elements lay typically 10% from the measured ones, and within 25% four times in five, though small ones can be far off."}, "notes": ["The gradients are for atoms at rest. Vzz is the tensor's principal value of largest size. A coupling is the size of eQVzz/h, for the isotope's tabulated quadrupole moment Q (Stone, IAEA, INDC(NDS)-0833, 2021). A site's number counts its element's sites in the structure's order.", "The remaining notes are on the crystal's structure and ground state.", "In a wide-gap oxide of Ti, V, Nb, Ta, Mo or W, the gap in r²SCAN is typically 0 to 15% below the measured edge of absorption, by our tests."], "caution": "Some of these results are doubtful; see the notes after them.", "structure": {"cell": {"a": 12.108, "b": 3.766, "c": 37.151, "beta": 90.74}, "sites": [["Al", "4i", 0.0141, 0, 0.2206], ["Al", "4i", 0.1445, 0, 0.0524], ["Al", "4i", 0.1831, 0, 0.3875], ["Al", "4i", 0.3073, 0, 0.115], ["Al", "4i", 0.3528, 0, 0.5538], ["Al", "4i", 0.4778, 0, 0.2798], ["Nb", "4i", 0.0104, 0, 0.1228], ["Nb", "4i", 0.1543, 0, 0.9548], ["Nb", "4i", 0.1808, 0, 0.29], ["Nb", "4i", 0.3101, 0, 0.2116], ["Nb", "4i", 0.3506, 0, 0.4563], ["Nb", "4i", 0.4797, 0, 0.3774], ["O", "4i", 0.0032, 0, 0.9389], ["O", "4i", 0.0066, 0, 0.2741], ["O", "4i", 0.023, 0, 0.383], ["O", "4i", 0.0264, 0, 0.1711], ["O", "4i", 0.1408, 0, 0.0026], ["O", "4i", 0.1456, 0, 0.7836], ["O", "4i", 0.1575, 0, 0.1048], ["O", "4i", 0.1621, 0, 0.8902], ["O", "4i", 0.165, 0, 0.228], ["O", "4i", 0.176, 0, 0.4404], ["O", "4i", 0.1927, 0, 0.5493], ["O", "4i", 0.194, 0, 0.3381], ["O", "4i", 0.2934, 0, 0.1636], ["O", "4i", 0.3152, 0, 0.0598], ["O", "4i", 0.3196, 0, 0.9488], ["O", "4i", 0.3263, 0, 0.2734], ["O", "4i", 0.3346, 0, 0.394], ["O", "4i", 0.3457, 0, 0.6067], ["O", "4i", 0.3622, 0, 0.7155], ["O", "4i", 0.3637, 0, 0.5044], ["O", "4i", 0.4668, 0, 0.118], ["O", "4i", 0.4667, 0, 0.3292], ["O", "4i", 0.4852, 0, 0.2268], ["O", "4i", 0.4958, 0, 0.4397]], "relaxed_in": "r²SCAN", "starting_structure": "a calculated one from the Materials Project"}, "values": {"sites": {"Al1": {"Vzz_1e21_V_per_m2": -0.27, "asymmetry": 0.87, "Vzz_axis": "at 57° to its shortest bond (to O)", "isotope": "27Al", "quadrupole_coupling_size_MHz": 0.94, "highest_NQR_line_MHz": 0.254}, "Al2": {"Vzz_1e21_V_per_m2": 0.8, "asymmetry": 0.28, "Vzz_axis": "at 26° to its shortest bond (to O)", "isotope": "27Al", "quadrupole_coupling_size_MHz": 2.82, "highest_NQR_line_MHz": 0.834}, "Al3": {"Vzz_1e21_V_per_m2": -0.42, "asymmetry": 0.32, "Vzz_axis": "towards a neighbouring O", "isotope": "27Al", "quadrupole_coupling_size_MHz": 1.51, "highest_NQR_line_MHz": 0.443}, "Al4": {"Vzz_1e21_V_per_m2": 0.58, "asymmetry": 0.42, "Vzz_axis": "towards a neighbouring O", "isotope": "27Al", "quadrupole_coupling_size_MHz": 2.05, "highest_NQR_line_MHz": 0.595}, "Al5": {"Vzz_1e21_V_per_m2": -0.42, "asymmetry": 0.35, "Vzz_axis": "towards a neighbouring O", "isotope": "27Al", "quadrupole_coupling_size_MHz": 1.48, "highest_NQR_line_MHz": 0.434}, "Al6": {"Vzz_1e21_V_per_m2": -0.36, "asymmetry": 0.2, "Vzz_axis": "towards a neighbouring O", "isotope": "27Al", "quadrupole_coupling_size_MHz": 1.29, "highest_NQR_line_MHz": 0.383}, "Nb1": {"Vzz_1e21_V_per_m2": 1.57, "asymmetry": 0.33, "isotope": "93Nb", "quadrupole_coupling_size_MHz": 12.2, "highest_NQR_line_MHz": 2.01}, "Nb2": {"Vzz_1e21_V_per_m2": -10.1, "asymmetry": 0.41, "isotope": "93Nb", "quadrupole_coupling_size_MHz": 78.2, "highest_NQR_line_MHz": 12.9}, "Nb3": {"Vzz_1e21_V_per_m2": 1.94, "asymmetry": 0.69, "isotope": "93Nb", "quadrupole_coupling_size_MHz": 15.0, "highest_NQR_line_MHz": 2.4}, "Nb4": {"Vzz_1e21_V_per_m2": 1.53, "asymmetry": 0.7, "isotope": "93Nb", "quadrupole_coupling_size_MHz": 11.8, "highest_NQR_line_MHz": 1.89}, "Nb5": {"Vzz_1e21_V_per_m2": 1.84, "asymmetry": 0.86, "isotope": "93Nb", "quadrupole_coupling_size_MHz": 14.3, "highest_NQR_line_MHz": 2.23}, "Nb6": {"Vzz_1e21_V_per_m2": 1.88, "asymmetry": 0.85, "isotope": "93Nb", "quadrupole_coupling_size_MHz": 14.6, "highest_NQR_line_MHz": 2.28}, "O1": {"Vzz_1e21_V_per_m2": -1.97, "asymmetry": 0.58, "isotope": "17O", "quadrupole_coupling_size_MHz": 1.22, "highest_NQR_line_MHz": 0.345}, "O2": {"Vzz_1e21_V_per_m2": -1.73, "asymmetry": 0.13, "isotope": "17O", "quadrupole_coupling_size_MHz": 1.07, "highest_NQR_line_MHz": 0.32}, "O3": {"Vzz_1e21_V_per_m2": 4.2, "asymmetry": 0.87, "isotope": "17O", "quadrupole_coupling_size_MHz": 2.6, "highest_NQR_line_MHz": 0.702}, "O4": {"Vzz_1e21_V_per_m2": 1.1, "asymmetry": 0.0, "isotope": "17O", "quadrupole_coupling_size_MHz": 0.682, "highest_NQR_line_MHz": 0.205}, "O5": {"Vzz_1e21_V_per_m2": -1.92, "asymmetry": 0.04, "isotope": "17O", "quadrupole_coupling_size_MHz": 1.19, "highest_NQR_line_MHz": 0.356}, "O6": {"Vzz_1e21_V_per_m2": 4.17, "asymmetry": 0.89, "isotope": "17O", "quadrupole_coupling_size_MHz": 2.58, "highest_NQR_line_MHz": 0.694}, "O7": {"Vzz_1e21_V_per_m2": 2.67, "asymmetry": 0.04, "isotope": "17O", "quadrupole_coupling_size_MHz": 1.65, "highest_NQR_line_MHz": 0.496}, "O8": {"Vzz_1e21_V_per_m2": -2.09, "asymmetry": 0.28, "isotope": "17O", "quadrupole_coupling_size_MHz": 1.29, "highest_NQR_line_MHz": 0.382}, "O9": {"Vzz_1e21_V_per_m2": 2.37, "asymmetry": 0.86, "isotope": "17O", "quadrupole_coupling_size_MHz": 1.46, "highest_NQR_line_MHz": 0.396}, "O10": {"Vzz_1e21_V_per_m2": -1.63, "asymmetry": 0.18, "isotope": "17O", "quadrupole_coupling_size_MHz": 1.01, "highest_NQR_line_MHz": 0.3}, "O11": {"Vzz_1e21_V_per_m2": 4.2, "asymmetry": 0.87, "isotope": "17O", "quadrupole_coupling_size_MHz": 2.6, "highest_NQR_line_MHz": 0.701}, "O12": {"Vzz_1e21_V_per_m2": 1.02, "asymmetry": 0.3, "isotope": "17O", "quadrupole_coupling_size_MHz": 0.63, "highest_NQR_line_MHz": 0.186}, "O13": {"Vzz_1e21_V_per_m2": 1.0, "asymmetry": 0.19, "isotope": "17O", "quadrupole_coupling_size_MHz": 0.618, "highest_NQR_line_MHz": 0.184}, "O14": {"Vzz_1e21_V_per_m2": 2.69, "asymmetry": 0.92, "isotope": "17O", "quadrupole_coupling_size_MHz": 1.66, "highest_NQR_line_MHz": 0.446}, "O15": {"Vzz_1e21_V_per_m2": -4.99, "asymmetry": 0.42, "isotope": "17O", "quadrupole_coupling_size_MHz": 3.09, "highest_NQR_line_MHz": 0.897}, "O16": {"Vzz_1e21_V_per_m2": 2.41, "asymmetry": 0.8, "isotope": "17O", "quadrupole_coupling_size_MHz": 1.49, "highest_NQR_line_MHz": 0.409}, "O17": {"Vzz_1e21_V_per_m2": 2.37, "asymmetry": 0.8, "isotope": "17O", "quadrupole_coupling_size_MHz": 1.47, "highest_NQR_line_MHz": 0.401}, "O18": {"Vzz_1e21_V_per_m2": -1.64, "asymmetry": 0.17, "isotope": "17O", "quadrupole_coupling_size_MHz": 1.02, "highest_NQR_line_MHz": 0.303}, "O19": {"Vzz_1e21_V_per_m2": 4.18, "asymmetry": 0.89, "isotope": "17O", "quadrupole_coupling_size_MHz": 2.59, "highest_NQR_line_MHz": 0.698}, "O20": {"Vzz_1e21_V_per_m2": 1.07, "asymmetry": 0.33, "isotope": "17O", "quadrupole_coupling_size_MHz": 0.663, "highest_NQR_line_MHz": 0.195}, "O21": {"Vzz_1e21_V_per_m2": 4.12, "asymmetry": 0.86, "isotope": "17O", "quadrupole_coupling_size_MHz": 2.55, "highest_NQR_line_MHz": 0.691}, "O22": {"Vzz_1e21_V_per_m2": 1.07, "asymmetry": 0.33, "isotope": "17O", "quadrupole_coupling_size_MHz": 0.663, "highest_NQR_line_MHz": 0.195}, "O23": {"Vzz_1e21_V_per_m2": -1.41, "asymmetry": 0.31, "isotope": "17O", "quadrupole_coupling_size_MHz": 0.873, "highest_NQR_line_MHz": 0.257}, "O24": {"Vzz_1e21_V_per_m2": 2.36, "asymmetry": 0.81, "isotope": "17O", "quadrupole_coupling_size_MHz": 1.46, "highest_NQR_line_MHz": 0.399}}}, "ground_state": {"method": "r²SCAN", "program": "dft", "energy_above_hull_meV_per_atom": 14, "magnetic_order": "none"}, "notes_on_the_results": {"notes": ["By Löwdin's projections, Al2's p orbital along the axis of Vzz holds 0.40 electrons, and the two across it 0.43 each on average; Al3's p orbital along the axis of Vzz holds 0.43 electrons, and the two across it 0.42 each on average; Al4's p orbital along the axis of Vzz holds 0.42 electrons, and the two across it 0.42 each on average. These counts move charge from anions to cations, so they compare only between sites with like neighbours, and to about 0.03 electron. In our tests an imbalance of under 0.2 electron followed the gradient poorly.", "Where the asymmetry is near 1, Vzz's sign and axis say little.", "The remaining notes are on the crystal's structure and ground state.", "The crystal's relaxation began in space group P-1 with 72 atoms in the primitive cell, and ended within 0.03 Å of the higher symmetry of space group C2/m.", "The crystal lies 14 meV per atom above another structure of this formula, one from the Materials Project in space group C2/m too but with its atoms arranged differently."]}, "run_times": {"this_property": ["r²SCAN single point with electric field gradients (72 atoms, 60 k-points): 86 s on 16 vCPUs (Intel Xeon).", "r²SCAN single point (72 atoms, 60 k-points): 3.4 min on 16 vCPUs (Intel Xeon).", "Together these used 78 vCPU-minutes."]}}